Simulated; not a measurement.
{"material": "Gd on GaAs(110)", "family": "semiconductors under one contact", "design": {"semiconductor": "GaAs", "face": "(110)", "contact": "Gd"}, "name": "Gd on GaAs(110)", "semiconductor": "GaAs", "semiconductor_face": "(110)", "contact": "Gd", "contact_structure": "hcp", "contact_space_group": "P6_3/mmc", "spin": "none, so any magnetic order is left out", "terminating_element": null, "segregated_element": null, "method": "Periodic cells of alternating semiconductor and contact, each with two interfaces and its own orientation of the contact, which takes the strain. The learned potential PET-MAD chose each cell's endings and arrangement. Our DFT code then relaxed all but the semiconductor's middle in r²SCAN (PAW, 480 eV). A barrier joins r²SCAN's Fermi level to the bulk's HSE06 band edges through the electrostatic potential in that middle, with spin–orbit coupling in the valence edge. It and the interface energy are means of the cell's two interfaces. The interface energy is against the bulk semiconductor and the strained contact, whose strain energy is the learned potential's, at the chemical potentials given, and against the pure element for any added atoms. A relaxation has settled once its forces are under 0.12 eV/Å and the next step promises under 0.03 eV, or once they are under 0.35 eV/Å and two steps have gained under 0.03 eV.", "check_against_measurements": {"summary": "The calculated electron barriers were compared with 84 published values, for cleanly laid metals and a few silicides on 16 semiconductors, and their difference between two semiconductors under one contact was 0.42 eV off (root mean square), or 0.38 eV without two partly finished cases. Diamond, SiC, GaN and ZnO were then set aside, as their barriers had been 0.6 to 1.2 eV off in separate checks of changing the contact, and on the other eleven it was 0.30 eV off, against 0.58 eV for predicting none, with barriers that were 0.16 eV too low on average, and nearly 0.4 eV on ZnS, ZnTe and CdTe. The difference between two contacts on one III–V crystal was worse than predicting none, and so was that between two nitrides or other such compounds on Si or Ge. On Ge, counting a later comparison, six of the seven contacts that were calculated under 0.35 eV measure 0.49 to 0.60. The ordered alloys, InAs, GaSb, AlSb, AlP, BP, BAs, BeTe, CdSe, the polar faces of CdS, compound contacts on any of these but Si and Ge, hole barriers, interface energies and the effect of changing the face are unchecked.", "properties": {"electron barrier": {"bar": "missed, with an error in a change of 0.42 eV, against a bar of 0.40 and 1.50 for predicting no change, once two partly finished cases are counted", "least_change_taken_as_resolved": "0.45 eV"}}, "failed": {"a barrier's change between two contacts on one III–V crystal": "an error in a change of 0.22 eV, against a bar of 0.40 and 0.17 for predicting no change", "a barrier's change between two nitrides or other such compounds on Si or Ge": "an error in a change of 0.36 eV, against a bar of 0.40 and 0.26 for predicting no change"}}, "known_limit": "Where our DFT code holds a lanthanide's 4f shell in the core, it uses pslibrary's PAW files with an added f projector. That projector was set by agreement with VASP, so a repeat in VASP isn't wholly independent.", "notes": ["arsenic's chemical potential is against its layers as r²SCAN relaxed them, which lie much further apart than in grey arsenic", "the 4f electrons of Gd are held in the core, as for a trivalent atom", "every interface is clean and at 0 K; the search lets the outer 3 to 4 Å of each crystal mix, which for a reactive metal can take up most or all of the contact, as that may be only 11 Å thick", "the search is short and can miss the lowest arrangement, and the barriers have no image lowering or band bending", "the k-mesh is shifted to leave out the zone's centre, so states at a band's very edge aren't sampled; a negative barrier means that the Fermi level lies in the band, and its size is rough", "VASP supplied the band edges' small steps from the k-mesh to the true extrema, and the spin–orbit shift", "the learned potential was given Y in place of Gd"], "caution": "Some of these results are doubtful; see the notes after them.", "electron_barrier_eV": 0.48, "hole_barrier_eV": 0.74, "hse06_band_gap_eV": 1.23, "interface_energy_J_per_m2": -3.02, "values_are": "means over the cells", "cells_without_a_result": 0, "barrier_standard_error_eV": 0.26, "barrier_standard_error_is": "from the difference between a cell's two interfaces", "chemical_potentials_against_the_elements_eV": {"Ga": -0.45, "As": -0.45, "Gd": 0.0}, "cells": [{"contact_face": "(0001)", "contact_strains_percent": [3.4, -5.7], "area_angstrom2": 113.7, "formula": "As73Ga70Gd61", "electron_barrier_eV": 0.48, "hole_barrier_eV": 0.74, "interface_energy_J_per_m2": -3.02, "rough_electron_barriers_at_the_semiconductors_upper_and_lower_faces_from_the_field_in_its_middle_eV": [0.22, 0.74], "depth_of_the_deepest_atom_whose_bonding_differs_from_the_bulks_angstrom": 4.0, "k_mesh": [4, 2, 1], "largest_force_eV_per_angstrom": 0.089, "relaxation_settled": true, "thickest_mixed_layer_angstrom": 7.7, "contact_atoms": 61, "contact_atoms_over_3.6_angstrom_from_the_semiconductors": 17, "structure_from_the_learned_potential": {"lattice_angstrom": [[-8.019, 5.671, 0.0], [-4.01, -11.341, 0.0], [-5.136, -2.636, 44.636]], "species": ["As", "Gd", "Gd", "Gd", "Gd", "Gd", "Gd", "Gd", "Gd", "Gd", "As", "As", "As", "As", "Ga", "Gd", "As", "Ga", "Gd", "Gd", "Gd", "Ga", "Gd", "Gd", "As", "Gd", "Ga", "Ga", "Ga", "As", "Ga", "Ga", "Gd", "Gd", "Gd", "Gd", "As", "Ga", "Ga", "As", "As", "As", "As", "As", "As", "As", "As", "Ga", "Ga", "Ga", "Ga", "Ga", "Ga", "Ga", "Ga", "Ga", "Ga", "As", "As", "As", "As", "As", "Ga", "As", "Ga", "As", "Ga", "As", "Ga", "As", "Ga", "As", "Ga", "As", "Ga", "As", "Ga", "As", "Ga", "As", "Ga", "As", "Ga", "As", "Ga", "As", "Ga", "As", "Ga", "As", "Ga", "As", "Ga", "As", "Ga", "As", "Ga", "As", "Ga", "As", "Ga", "As", "Ga", "As", "Ga", "As", "Ga", "As", "Ga", "As", "Ga", "As", "Ga", "As", "Ga", "As", "Ga", "As", "Ga", "As", "Ga", "As", "Ga", "As", "Ga", "As", "Ga", "As", "Ga", "As", "Ga", "As", "Ga", "As", "As", "As", "As", "Ga", "Ga", "As", "Ga", "Ga", "Gd", "Ga", "As", "Ga", "As", "Ga", "Ga", "As", "Ga", "Gd", "Gd", "As", "Gd", "As", "Ga", "As", "Ga", "Gd", "Gd", "Gd", "Gd", "Gd", "Gd", "Ga", "Gd", "As", "Ga", "Ga", "As", "As", "As", "As", "Gd", "Gd", "Gd", "Gd", "Gd", "Gd", "Gd", "Gd", "Gd", "Gd", "Gd", "Gd", "Gd", "Gd", "Gd", "Gd", "Gd", "Gd", "Gd", "Gd", "Gd", "Gd", "Gd", "Gd", "Gd", "Gd", "Gd", "Gd", "Gd", "Gd"], "cartesian_positions_angstrom": [[-2.676, 0.154, -20.173], [-7.332, 1.485, -19.094], [-2.448, -2.52, -19.174], [-8.788, -4.26, -19.155], [-4.066, 2.329, -18.919], [-9.855, -0.897, -18.933], [-4.611, -9.497, -19.049], [-5.582, -5.791, -18.885], [-6.099, -1.973, -18.738], [-6.873, 4.628, -18.938], [-3.95, -7.418, -17.327], [-8.148, -6.515, -17.434], [-5.49, 0.341, -17.248], [-4.316, -3.65, -17.278], [-9.46, 1.244, -17.053], [-3.75, -1.276, -15.605], [-8.372, -2.427, -17.018], [-8.639, 3.703, -16.804], [-10.606, -3.968, -16.019], [-6.174, -8.056, -15.784], [-6.707, -4.27, -15.756], [-1.307, 0.405, -16.216], [-5.974, 2.698, -15.718], [-3.389, -5.614, -15.215], [-8.88, 2.035, -14.808], [-7.446, -0.565, -15.094], [-8.75, -6.076, -14.512], [-5.135, 0.897, -13.661], [-7.482, 4.99, -14.475], [-3.801, -8.232, -13.739], [-3.757, 3.063, -13.448], [-5.482, -2.917, -13.629], [-2.449, -3.312, -12.457], [-5.618, -10.432, -12.996], [-9.118, -3.61, -12.647], [-5.804, -6.058, -12.533], [-4.071, -0.964, -12.439], [-6.067, 2.83, -11.991], [-2.941, -6.413, -12.22], [-8.512, -0.844, -12.342], [-8.175, 4.134, -12.134], [-8.581, -6.51, -11.895], [-5.986, -4.169, -10.253], [-1.963, 1.551, -10.208], [-10.057, -4.145, -10.03], [-6.021, 1.411, -10.002], [-2.027, -4.187, -9.864], [-3.946, 0.086, -10.041], [-3.962, -5.715, -9.992], [-8.081, 0.046, -10.042], [-8.002, 5.683, -10.061], [-8.009, -5.49, -9.732], [-5.998, -2.874, -8.091], [-5.987, -8.54, -8.049], [-6.039, 2.839, -8.005], [-10.039, -2.81, -8.002], [-2.004, -2.781, -7.941], [-4.012, -1.403, -8.066], [-8.004, -1.434, -8.068], [-4.027, -7.095, -7.99], [-8.02, 4.274, -8.037], [-8.007, -7.143, -7.964], [-4.01, 0.0, -6.015], [-6.015, -4.253, -6.015], [-8.019, -5.671, -6.015], [-6.015, 1.418, -6.015], [-4.01, -11.341, -6.015], [-2.005, -4.253, -6.015], [-4.01, -5.671, -6.015], [-2.005, 1.418, -6.015], [-8.019, 0.0, -6.015], [-10.024, -4.253, -6.015], [-6.015, -8.506, -4.01], [-4.01, -1.418, -4.01], [-6.015, -2.835, -4.01], [-8.019, -7.088, -4.01], [-10.024, -2.835, -4.01], [-8.019, 4.253, -4.01], [-2.005, -2.835, -4.01], [-4.01, -7.088, -4.01], [-6.015, 2.835, -4.01], [-8.019, -1.418, -4.01], [-4.01, -5.671, -2.005], [-2.005, 1.418, -2.005], [-4.01, 0.0, -2.005], [-6.015, -4.253, -2.005], [-8.019, 0.0, -2.005], [-10.024, -4.253, -2.005], [0.0, 0.0, -2.005], [-2.005, -4.253, -2.005], [-8.019, -5.671, -2.005], [-6.015, 1.418, -2.005], [-2.005, -2.835, 0.0], [-4.01, -7.088, 0.0], [-6.015, -8.506, 0.0], [-4.01, -1.418, 0.0], [-6.015, 2.835, 0.0], [-8.019, -1.418, 0.0], [-10.024, -2.835, 0.0], [-8.019, 4.253, 0.0], [-6.015, -2.835, 0.0], [-8.019, -7.088, 0.0], [0.0, 0.0, 2.005], [-2.005, -4.253, 2.005], [-4.01, -5.671, 2.005], [-6.015, -9.924, 2.005], [-8.019, -5.671, 2.005], [-6.015, 1.418, 2.005], [-8.019, 0.0, 2.005], [-10.024, -4.253, 2.005], [-4.01, 0.0, 2.005], [-6.015, -4.253, 2.005], [-10.024, -2.835, 4.01], [-8.019, 4.253, 4.01], [-2.005, -2.835, 4.01], [-4.01, -7.088, 4.01], [-6.015, -2.835, 4.01], [-8.019, -7.088, 4.01], [-6.015, 2.835, 4.01], [-8.019, -1.418, 4.01], [-6.015, -8.506, 4.01], [-4.01, -1.418, 4.01], [-8.019, 0.0, 6.015], [-10.024, -4.253, 6.015], [0.0, 0.0, 6.015], [-2.005, -4.253, 6.015], [-4.01, 0.0, 6.015], [-6.015, -4.253, 6.015], [-8.019, -5.671, 6.015], [-6.015, 1.418, 6.015], [-4.01, -5.671, 6.015], [-2.005, 1.418, 6.015], [-6.006, -2.669, 7.753], [-7.962, 4.323, 8.033], [-4.019, -1.3, 8.052], [-8.085, -1.345, 8.05], [-7.942, -7.155, 8.058], [-1.981, -2.774, 8.022], [-6.081, 2.76, 8.076], [-4.057, -7.064, 8.185], [-10.032, -2.857, 8.02], [-5.941, -8.72, 8.161], [-6.15, -0.329, 9.853], [-7.726, -5.421, 9.828], [-5.93, -3.747, 9.925], [-7.662, 5.421, 10.28], [-9.465, 1.622, 10.129], [-1.689, 1.118, 10.215], [-4.432, -5.689, 10.386], [-9.791, -4.159, 10.192], [-7.088, 2.428, 10.49], [-4.186, 2.716, 10.604], [-9.867, -1.21, 10.731], [-3.723, -0.054, 11.27], [-3.665, -2.924, 11.54], [-6.725, -6.569, 11.912], [-4.945, -8.392, 11.765], [-7.491, -0.905, 12.251], [-6.51, 4.168, 12.179], [-7.192, -3.658, 12.635], [-8.463, 1.649, 12.99], [-1.611, -0.108, 13.125], [-4.246, -6.042, 13.404], [-10.667, -4.117, 13.025], [-5.212, -0.188, 13.696], [-9.479, -1.224, 13.848], [-8.214, -7.641, 14.106], [-2.511, -2.703, 14.358], [-4.964, -3.253, 14.395], [-7.302, 4.555, 14.566], [-4.525, -8.491, 14.753], [-8.561, -4.744, 14.842], [-6.546, 1.988, 15.018], [-3.14, 1.018, 15.194], [-5.994, -7.448, 16.938], [-10.102, -2.757, 16.407], [-7.516, -0.44, 16.491], [-4.815, -10.672, 16.726], [-3.868, -1.507, 16.738], [-6.568, -4.001, 16.703], [-3.058, -4.965, 16.485], [-8.529, 2.964, 16.782], [-9.547, -6.216, 17.038], [-4.815, 1.772, 17.225], [-4.502, -3.693, 19.543], [-9.093, 0.868, 19.505], [-5.534, -0.366, 19.729], [-3.858, -7.078, 19.645], [-8.267, -2.525, 19.49], [-6.664, -9.352, 19.899], [-11.047, -4.719, 19.827], [-7.499, -5.955, 19.781], [-1.814, -1.296, 19.712], [-6.382, 3.147, 19.931], [-3.156, -5.121, 22.562], [-7.587, -0.478, 22.434], [-3.856, -1.636, 22.536], [-10.2, -2.798, 22.763], [-6.537, -3.902, 22.389], [-1.044, 0.68, 22.717], [-9.658, -6.294, 22.73], [-6.052, -7.323, 22.604], [-8.498, 2.827, 22.61], [-4.828, 1.648, 22.68]]}, "structure_relaxed_in_r2scan": {"lattice_angstrom": [[-8.019, 5.671, 0.0], [-4.01, -11.341, 0.0], [-5.163, -2.569, 44.714]], "species": ["As", "Gd", "Gd", "Gd", "Gd", "Gd", "Gd", "Gd", "Gd", "Gd", "As", "As", "As", "As", "Ga", "Gd", "As", "Ga", "Gd", "Gd", "Gd", "Ga", "Gd", "Gd", "As", "Gd", "Ga", "Ga", "Ga", "As", "Ga", "Ga", "Gd", "Gd", "Gd", "Gd", "As", "Ga", "Ga", "As", "As", "As", "As", "As", "As", "As", "As", "Ga", "Ga", "Ga", "Ga", "Ga", "Ga", "Ga", "Ga", "Ga", "Ga", "As", "As", "As", "As", "As", "Ga", "As", "Ga", "As", "Ga", "As", "Ga", "As", "Ga", "As", "Ga", "As", "Ga", "As", "Ga", "As", "Ga", "As", "Ga", "As", "Ga", "As", "Ga", "As", "Ga", "As", "Ga", "As", "Ga", "As", "Ga", "As", "Ga", "As", "Ga", "As", "Ga", "As", "Ga", "As", "Ga", "As", "Ga", "As", "Ga", "As", "Ga", "As", "Ga", "As", "Ga", "As", "Ga", "As", "Ga", "As", "Ga", "As", "Ga", "As", "Ga", "As", "Ga", "As", "Ga", "As", "Ga", "As", "Ga", "As", "Ga", "As", "As", "As", "As", "Ga", "Ga", "As", "Ga", "Ga", "Gd", "Ga", "As", "Ga", "As", "Ga", "Ga", "As", "Ga", "Gd", "Gd", "As", "Gd", "As", "Ga", "As", "Ga", "Gd", "Gd", "Gd", "Gd", "Gd", "Gd", "Ga", "Gd", "As", "Ga", "Ga", "As", "As", "As", "As", "Gd", "Gd", "Gd", "Gd", "Gd", "Gd", "Gd", "Gd", "Gd", "Gd", "Gd", "Gd", "Gd", "Gd", "Gd", "Gd", "Gd", "Gd", "Gd", "Gd", "Gd", "Gd", "Gd", "Gd", "Gd", "Gd", "Gd", "Gd", "Gd", "Gd"], "cartesian_positions_angstrom": [[-2.554, 0.084, -20.139], [-7.384, 1.463, -19.207], [-2.541, -2.696, -19.384], [-8.832, -4.306, -19.267], [-4.083, 2.35, -19.01], [-9.87, -0.928, -19.013], [-4.574, -9.435, -19.111], [-5.667, -5.841, -18.879], [-6.084, -1.976, -18.812], [-6.997, 4.64, -18.981], [-3.927, -7.412, -17.325], [-8.265, -6.526, -17.373], [-5.507, 0.369, -17.312], [-4.337, -3.658, -17.327], [-9.557, 1.266, -17.136], [-3.769, -1.242, -15.645], [-8.336, -2.442, -17.072], [-8.693, 3.69, -16.794], [-10.575, -3.922, -16.028], [-6.212, -8.083, -15.803], [-6.693, -4.283, -15.768], [-1.252, 0.396, -16.237], [-6.019, 2.703, -15.739], [-3.422, -5.578, -15.212], [-8.898, 1.977, -14.859], [-7.42, -0.593, -15.077], [-8.727, -6.071, -14.494], [-5.145, 0.921, -13.655], [-7.464, 5.069, -14.42], [-3.761, -8.241, -13.726], [-3.757, 3.07, -13.441], [-5.499, -2.939, -13.629], [-2.463, -3.258, -12.464], [-5.714, -10.455, -12.971], [-9.114, -3.592, -12.635], [-5.805, -6.131, -12.488], [-4.12, -0.955, -12.442], [-6.109, 2.789, -11.999], [-2.896, -6.36, -12.259], [-8.453, -0.856, -12.298], [-8.178, 4.158, -12.126], [-8.627, -6.532, -11.863], [-5.967, -4.181, -10.21], [-1.95, 1.59, -10.174], [-10.028, -4.162, -9.985], [-6.028, 1.41, -9.981], [-2.02, -4.195, -9.854], [-3.932, 0.111, -10.047], [-3.945, -5.728, -10.012], [-8.08, 0.042, -10.024], [-7.999, 5.712, -10.06], [-7.985, -5.514, -9.72], [-5.992, -2.871, -8.089], [-5.981, -8.529, -8.028], [-6.041, 2.847, -8.004], [-10.031, -2.797, -7.992], [-2.013, -2.77, -7.947], [-4.016, -1.384, -8.064], [-7.997, -1.434, -8.044], [-4.019, -7.09, -7.986], [-8.026, 4.283, -8.04], [-8.004, -7.15, -7.947], [-4.01, 0.0, -6.015], [-6.015, -4.253, -6.015], [-8.019, -5.671, -6.015], [-6.015, 1.418, -6.015], [-4.01, -11.341, -6.015], [-2.005, -4.253, -6.015], [-4.01, -5.671, -6.015], [-2.005, 1.418, -6.015], [-8.019, 0.0, -6.015], [-10.024, -4.253, -6.015], [-6.015, -8.506, -4.01], [-4.01, -1.418, -4.01], [-6.015, -2.835, -4.01], [-8.019, -7.088, -4.01], [-10.024, -2.835, -4.01], [-8.019, 4.253, -4.01], [-2.005, -2.835, -4.01], [-4.01, -7.088, -4.01], [-6.015, 2.835, -4.01], [-8.019, -1.418, -4.01], [-4.01, -5.671, -2.005], [-2.005, 1.418, -2.005], [-4.01, 0.0, -2.005], [-6.015, -4.253, -2.005], [-8.019, 0.0, -2.005], [-10.024, -4.253, -2.005], [0.0, 0.0, -2.005], [-2.005, -4.253, -2.005], [-8.019, -5.671, -2.005], [-6.015, 1.418, -2.005], [-2.005, -2.835, 0.0], [-4.01, -7.088, 0.0], [-6.015, -8.506, 0.0], [-4.01, -1.418, 0.0], [-6.015, 2.835, 0.0], [-8.019, -1.418, 0.0], [-10.024, -2.835, 0.0], [-8.019, 4.253, 0.0], [-6.015, -2.835, 0.0], [-8.019, -7.088, 0.0], [0.0, 0.0, 2.005], [-2.005, -4.253, 2.005], [-4.01, -5.671, 2.005], [-6.015, -9.924, 2.005], [-8.019, -5.671, 2.005], [-6.015, 1.418, 2.005], [-8.019, 0.0, 2.005], [-10.024, -4.253, 2.005], [-4.01, 0.0, 2.005], [-6.015, -4.253, 2.005], [-10.024, -2.835, 4.01], [-8.019, 4.253, 4.01], [-2.005, -2.835, 4.01], [-4.01, -7.088, 4.01], [-6.015, -2.835, 4.01], [-8.019, -7.088, 4.01], [-6.015, 2.835, 4.01], [-8.019, -1.418, 4.01], [-6.015, -8.506, 4.01], [-4.01, -1.418, 4.01], [-8.019, 0.0, 6.015], [-10.024, -4.253, 6.015], [0.0, 0.0, 6.015], [-2.005, -4.253, 6.015], [-4.01, 0.0, 6.015], [-6.015, -4.253, 6.015], [-8.019, -5.671, 6.015], [-6.015, 1.418, 6.015], [-4.01, -5.671, 6.015], [-2.005, 1.418, 6.015], [-5.988, -2.671, 7.775], [-7.954, 4.306, 8.007], [-4.004, -1.298, 8.064], [-8.082, -1.378, 8.012], [-7.945, -7.134, 8.042], [-1.973, -2.771, 8.02], [-6.049, 2.752, 8.083], [-4.039, -7.051, 8.177], [-10.03, -2.874, 8.004], [-5.936, -8.697, 8.168], [-6.203, -0.08, 9.741], [-7.726, -5.421, 9.835], [-5.958, -3.759, 9.932], [-7.712, 5.463, 10.252], [-9.484, 1.585, 10.084], [-1.72, 1.182, 10.247], [-4.46, -5.695, 10.396], [-9.807, -4.185, 10.138], [-7.208, 2.573, 10.509], [-4.249, 2.811, 10.647], [-9.856, -1.222, 10.688], [-3.78, 0.062, 11.298], [-3.68, -2.853, 11.458], [-6.718, -6.522, 11.949], [-4.916, -8.339, 11.819], [-7.423, -0.898, 12.127], [-6.696, 4.23, 12.242], [-7.245, -3.664, 12.743], [-8.429, 1.655, 13.021], [-1.6, -0.096, 13.139], [-4.136, -5.964, 13.417], [-10.61, -4.108, 13.007], [-5.221, -0.238, 13.747], [-9.329, -1.302, 13.814], [-8.341, -7.668, 14.072], [-2.582, -2.765, 14.323], [-5.013, -3.271, 14.487], [-7.322, 4.547, 14.643], [-4.437, -8.494, 14.715], [-8.556, -4.878, 14.95], [-6.531, 1.963, 15.075], [-3.104, 1.129, 15.198], [-6.093, -7.462, 16.852], [-10.09, -2.763, 16.453], [-7.535, -0.418, 16.534], [-4.784, -10.657, 16.8], [-3.806, -1.452, 16.776], [-6.591, -3.943, 16.848], [-3.166, -4.988, 16.588], [-8.591, 2.951, 16.802], [-9.579, -6.328, 17.14], [-4.798, 1.717, 17.34], [-4.411, -3.666, 19.601], [-9.117, 0.844, 19.492], [-5.614, -0.501, 19.751], [-3.936, -7.087, 19.644], [-8.337, -2.539, 19.576], [-6.701, -9.425, 19.946], [-11.028, -4.683, 19.854], [-7.481, -5.989, 19.826], [-1.745, -1.254, 19.723], [-6.436, 3.089, 19.941], [-3.157, -5.128, 22.558], [-7.652, -0.453, 22.464], [-3.818, -1.548, 22.492], [-10.119, -2.835, 22.844], [-6.471, -3.828, 22.402], [-0.974, 0.711, 22.775], [-9.697, -6.338, 22.692], [-6.05, -7.344, 22.59], [-8.541, 2.802, 22.588], [-4.878, 1.672, 22.653]]}}], "notes_on_the_results": {"notes": ["the chemical potentials given are in the middle of the range that the two crystals allow; the search could add or remove atoms at those, as if from a reservoir, and the interface energy includes what that gained; had the two crystals been their only source, with pure elements left over, the same cells would give about −2.9 J/m², or less if those elements reacted in turn", "at electron barriers under 0.23 eV the Fermi level is inside r²SCAN's own conduction band, whose electrons may hold the barrier up", "in its cell the two crystals have mixed, so the interface isn't abrupt: the barrier there is that of the mixed layer found, and not of the contact's own crystal and face, and the interface energy includes the heat of that reaction, as far as this thin cell and short search let it go", "the calculated gap is 0.2 to 0.4 eV narrower than the measured one"]}, "run_times": ["structure search with the learned potential PET-MAD, 2 runs (175 to 204 atoms): 538 to 685 s each on 16 vCPUs (AMD EPYC, Intel Xeon).", "r²SCAN relaxation in our DFT code (204 atoms): 2,260 s on 60 vCPUs (AMD EPYC).", "r²SCAN single point in our DFT code (204 atoms): 1,038 s on 60 vCPUs (AMD EPYC)."]}